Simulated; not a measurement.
{"formula": "Pb2(CN2)Br2", "space_group": "C2/m", "property": "refractive index and optical absorption", "method": {"name": "r²SCAN+rVV10 by independent particles, moved to HSE06's gap, without excitons, local fields, phonons or spin–orbit coupling", "program": "dft", "known_error": "In our tests on 54 crystals with direct gaps over 1.2 eV, it missed the refractive index measured below the gap by 3% on average, while Abbe numbers were about a quarter too high, and absorption near the edge was often only half the measured."}, "notes": ["Local fields, which are strong in a molecule or a molecular ion, would lower the index most along its bonds, and can halve the birefringence. If p, d or f levels of Pb form a band edge, spin–orbit coupling mixes them, which can brighten a weak or forbidden transition, though not one that parity forbids, and can shrink the spread between polarisations.", "The onsets share the error of HSE06's gap. In our tests on ten halides of Tl or Pb, HSE06 without spin–orbit coupling missed the measured gap by 0.3 eV on average, either way.", "In our tests on five halides of Tl or Pb, HSE06's gap with the coupling was 0.4 to 1.0 eV narrower than the measured one.", "Coordinates of k are in the reciprocal axes of the conventional cell.", "The remaining notes are on the crystal's structure and ground state.", "Without spin–orbit coupling, the gap in r²SCAN+rVV10 of a halide of Tl or Pb is typically about 10% too narrow.", "With spin–orbit coupling a gap in r²SCAN+rVV10 is usually too narrow, so it needn't be nearer the real one than the gap without."], "caution": "Some of these results are doubtful; see the notes after them.", "values": {"refractive_index_at_long_wavelengths": 2.32, "electronic_permittivity": 5.39, "refractive_index_at_589_nm": 2.45, "refractive_index_at_589_nm_by_polarisation": {"at 18° from c": 2.23, "along b": 2.29, "at 11° from a": 2.78}, "birefringence_at_long_wavelengths": 0.467, "birefringence_at_589_nm": 0.549, "abbe_number": 14, "onset_of_direct_absorption_at_1_per_μm_eV": 3.76, "onset_above_band_gap_eV": 0.62, "onset_of_direct_absorption_at_10_per_μm_eV": 4.04, "direct_absorption_at_589_nm_per_μm": 0, "efficiency_of_an_ideal_solar_cell_0.5_μm_thick_by_direct_absorption_percent": 1.0}, "structure": {"cell": {"a": 9.891, "b": 4.184, "c": 7.766, "beta": 97.39}, "sites": [["Pb", "4i", 0.3111, 0, 0.2125], ["C", "2a", 0, 0, 0], ["N", "4i", 0.1176, 0, 0.9638], ["Br", "4i", 0.3745, 0, 0.657]], "relaxed_in": "r²SCAN+rVV10", "starting_structure": "a calculated one from the Alexandria database"}, "ground_state": {"method": "r²SCAN+rVV10", "program": "dft", "energy_above_hull_meV_per_atom": 0, "magnetic_order": "none"}, "notes_on_the_results": {"notes": ["Every transition is moved up by 0.46 eV, which makes the least direct gap 3.16 eV, as in HSE06. The band gap in HSE06 is 3.14 eV, and without phonons nothing is absorbed between the two.", "The transition across r²SCAN+rVV10's least direct gap, at the zone-boundary point k = (1, 0, −0.5), is forbidden or nearly so: its Kane energy 2|p|²/m is under 0.01 eV. The first transition at that point whose mean Kane energy is 1 eV or more lies 0.94 eV higher.", "Direct absorption that is under 1 per μm, but can still matter in a thick piece, begins at the least direct gap of 3.16 eV.", "Some polarisation reaches 1 per μm at 3.54 eV, and at 3.81 eV all of them do, a spread of 0.27 eV. The first polarisation lies nearly perpendicular to the bc plane and the last at 29° from c, 67° apart.", "Up to 10 eV, the mean ε₂, smoothed by 0.1 eV, has peaks of 9.7 at 5.0 eV and 10 at 5.7 eV.", "Sunlight (AM1.5G) offers 1.2 mA/cm² above the band gap of 3.14 eV, of which a film 500 nm thick on a mirror, with no reflection at its front, absorbs 0.4. With only the radiative loss of a perfect absorber with that gap, a film's efficiency would be 1.0%.", "Spin–orbit coupling, which is left out, narrows the least direct gap by 0.32 eV, and may move the onsets by as much. A solar cell's efficiency could be far from this one."]}, "run_times": {"this_property": ["HSE06 single point with band energies (7 atoms, 60 k-points, bands at 6 k-points): 12 s on 16 vCPUs (Intel Xeon).", "r²SCAN+rVV10 single point with independent-particle optics (7 atoms, 108 k-points, 59 bands, k·p interpolation between the k-points): 37 s on 4 vCPUs (Intel Xeon).", "r²SCAN+rVV10 single point with independent-particle optics (7 atoms, 108 k-points, 1 k-point for the optics, 15 empty bands): 22 s on 4 vCPUs (Intel Xeon).", "Together these used 7.1 vCPU-minutes."]}}